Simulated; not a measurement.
{"formula": "InF3", "space_group": "R-3c", "property": "formation and cohesive energy", "units": {"formation energy": "eV per atom", "cohesive energy": "eV per atom"}, "notes": ["The measured volume is a single paper's, mostly at room temperature, and other papers' can differ from it by 1 or 2%.", "These energies are for 0 K, without zero-point motion, and without spin–orbit coupling unless their method names it.", "The starting structure is a measured one from the Crystallography Open Database, with 8 atoms in the primitive cell.", "A method without structure_from relaxed the crystal itself. Its time sums all of its runs on this crystal, with any search of magnetic orders. A method with structure_from starts from that ground state, whose runs its time leaves out, and so does one with relaxed_again_from, which then relaxes the crystal by its own method. Runs on elements and free atoms, which many crystals share, are mostly left out too. Machines differ, so like runs' times can differ severalfold. K-points are counted before symmetry."], "notes_on_several_methods": [{"methods": ["PBE+D3", "revPBE+D3", "rVV10", "r²SCAN+D3", "r²SCAN+D4", "HSE06+D3"], "note": "Its formation energy is from fcc In (space group Fm-3m, not its usual form) and F₂ molecules."}], "calculated": {"learned potentials": [{"method": "MACE-MPA-0 (a learned potential that was trained on PBE), at its own relaxed structure and not DFT's", "program": "UPET 0.3.1; MACE 0.3.16; ASE 3.30", "values": {"formation energy": -2.487}, "vCPU_hours": 0.36, "longest_run": "The learned potentials MACE-MPA-0, PET-MAD, PET-OMat and PET-OMATPES, relaxation in each (24 atoms): 50 s on 4 vCPUs (AMD EPYC)", "time_is_shared_with": ["PET-MAD", "PET-OMATPES", "PET-OMat"]}, {"method": "PET-MAD (a learned potential that was trained on r²SCAN), at its own relaxed structure and not DFT's", "program": "UPET 0.3.1; MACE 0.3.16; ASE 3.30", "values": {"formation energy": -2.813}, "vCPU_hours": 0.36, "longest_run": "The learned potentials MACE-MPA-0, PET-MAD, PET-OMat and PET-OMATPES, relaxation in each (24 atoms): 50 s on 4 vCPUs (AMD EPYC)", "time_is_shared_with": ["PET-OMATPES", "PET-OMat", "MACE-MPA-0"]}, {"method": "PET-OMat (a learned potential that was trained on PBE), at its own relaxed structure and not DFT's", "program": "UPET 0.3.1; MACE 0.3.16; ASE 3.30", "values": {"formation energy": -2.494}, "vCPU_hours": 0.36, "longest_run": "The learned potentials MACE-MPA-0, PET-MAD, PET-OMat and PET-OMATPES, relaxation in each (24 atoms): 50 s on 4 vCPUs (AMD EPYC)", "time_is_shared_with": ["PET-MAD", "PET-OMATPES", "MACE-MPA-0"]}, {"method": "PET-OMATPES (a learned potential that was trained on r²SCAN), at its own relaxed structure and not DFT's", "program": "UPET 0.3.1; MACE 0.3.16; ASE 3.30", "values": {"formation energy": -2.787}, "vCPU_hours": 0.36, "longest_run": "The learned potentials MACE-MPA-0, PET-MAD, PET-OMat and PET-OMATPES, relaxation in each (24 atoms): 50 s on 4 vCPUs (AMD EPYC)", "time_is_shared_with": ["PET-MAD", "PET-OMat", "MACE-MPA-0"]}], "the local density approximation": [{"method": "LDA", "program": "our DFT code", "notes": ["Its PAW files were made for PBE, and in tests two programs' LDA formation energies typically differed by 0.01 eV per atom, and by 0.02 in oxides."], "values": {"formation energy": -2.677}, "volume_above_measured_percent": -10.5, "vCPU_hours": 0.027, "longest_run": "Our DFT code, LDA relaxation (8 atoms, 108 k-points, 7 steps): 5 s on 4 vCPUs (AMD EPYC)"}], "GGAs": [{"method": "BLYP", "program": "our DFT code", "values": {"formation energy": -2.54}, "volume_above_measured_percent": 14.2, "vCPU_hours": 0.034, "longest_run": "Our DFT code, BLYP relaxation (8 atoms, 108 k-points, 11 steps): 10 s on 4 vCPUs (AMD EPYC)"}, {"method": "PBE", "program": "VASP 6.6.1", "values": {"formation energy": -2.496}, "volume_above_measured_percent": 8.0}, {"method": "PBE", "program": "our DFT code", "values": {"formation energy": -2.491}, "volume_above_measured_percent": 8.1, "vCPU_hours": 0.043, "longest_run": "Our DFT code, PBE relaxation (8 atoms, 108 k-points, 10 steps): 18 s on 4 vCPUs (Intel Xeon)"}, {"method": "PBEsol", "program": "our DFT code", "values": {"formation energy": -2.495}, "volume_above_measured_percent": 0.4, "vCPU_hours": 0.021, "longest_run": "Our DFT code, PBEsol relaxation (8 atoms, 108 k-points, 6 steps): 5 s on 4 vCPUs (AMD EPYC)"}, {"method": "PBEsol", "program": "VASP 6.6.1", "values": {"formation energy": -2.501}, "volume_above_measured_percent": 0.8}, {"method": "revPBE", "program": "our DFT code", "values": {"formation energy": -2.404}, "volume_above_measured_percent": 15.2, "vCPU_hours": 0.037, "longest_run": "Our DFT code, revPBE relaxation (8 atoms, 108 k-points, 11 steps): 11 s on 4 vCPUs (AMD EPYC)"}, {"method": "RPBE", "program": "our DFT code", "values": {"formation energy": -2.422}, "volume_above_measured_percent": 15.8, "vCPU_hours": 0.053, "longest_run": "Our DFT code, RPBE relaxation (8 atoms, 108 k-points, 11 steps): 22 s on 4 vCPUs (Intel Xeon)"}], "GGAs with dispersion forces": [{"method": "BEEF-vdW", "program": "VASP 6.6.1", "values": {"formation energy": -2.618}, "volume_above_measured_percent": 4.5}, {"method": "optB86b-vdW", "program": "VASP 6.6.1", "values": {"formation energy": -2.589}, "volume_above_measured_percent": -5.2}, {"method": "optB88-vdW", "program": "VASP 6.6.1", "values": {"formation energy": -2.634}, "volume_above_measured_percent": -4.7}, {"method": "PBE+D3", "program": "our DFT code", "values": {"formation energy": -2.505}, "volume_above_measured_percent": -0.3, "vCPU_hours": 0.026, "longest_run": "Our DFT code, PBE+D3 relaxation (8 atoms, 108 k-points, 6 steps): 5 s on 4 vCPUs (AMD EPYC)"}, {"method": "rev-vdW-DF2", "program": "VASP 6.6.1", "values": {"formation energy": -2.569}, "volume_above_measured_percent": -3.5}, {"method": "revPBE+D3", "program": "our DFT code", "values": {"formation energy": -2.431}, "volume_above_measured_percent": 0.6, "vCPU_hours": 0.03, "longest_run": "Our DFT code, revPBE+D3 relaxation (8 atoms, 108 k-points, 6 steps): 6 s on 4 vCPUs (AMD EPYC)"}, {"method": "rVV10", "program": "VASP 6.6.1", "values": {"formation energy": -2.592}, "volume_above_measured_percent": -3.8}, {"method": "vdW-DF-cx", "program": "VASP 6.6.1", "values": {"formation energy": -2.534}, "volume_above_measured_percent": -3.1}, {"method": "vdW-DF2", "program": "VASP 6.6.1", "values": {"formation energy": -2.658}, "volume_above_measured_percent": 2.1}, {"method": "vdW-DF3-opt2", "program": "VASP 6.6.1", "values": {"formation energy": -2.595}, "volume_above_measured_percent": -5.1}, {"method": "BEEF-vdW, with its ensemble's spread", "program": "VASP 6.6.1", "relaxed_again_from": "r²SCAN", "uncertainty_of_the_calculation": {"formation energy": 0.22}, "values": {"formation energy": -2.618}}], "meta-GGAs": [{"method": "LAK", "program": "VASP 6.6.1", "values": {"formation energy": -2.988}, "volume_above_measured_percent": -5.0}, {"method": "MS2", "program": "VASP 6.6.1", "values": {"formation energy": -2.481}, "volume_above_measured_percent": 0.7}, {"method": "revTPSS", "program": "VASP 6.6.1", "notes": ["In our tests this functional took one or more elements, which it isn't run on, to energies that seem too low by over 0.1 eV per atom. A compound could do the same."], "values": {"formation energy": -2.469}, "volume_above_measured_percent": 7.1}, {"method": "r²SCAN", "program": "our DFT code", "values": {"formation energy": -2.804, "cohesive energy": 4.06}, "volume_above_measured_percent": -2.7, "vCPU_hours": 0.049, "longest_run": "Our DFT code, r²SCAN relaxation (8 atoms, 108 k-points, 6 steps): 8 s on 4 vCPUs (AMD EPYC)"}, {"method": "r²SCAN", "program": "VASP 6.6.1", "values": {"formation energy": -2.812, "cohesive energy": 4.04}, "volume_above_measured_percent": -2.8}, {"method": "r²SCAN", "program": "ABINIT 10.8.3", "notes": ["With this program's PAW files, the formation energies of some oxides, nitrides and fluorides lay 0.04 to 0.07 eV per atom from another program's in tests."], "values": {"formation energy": -2.803}, "volume_above_measured_percent": -1.7}, {"method": "r²SCAN+D3", "program": "our DFT code", "values": {"formation energy": -2.815}, "volume_above_measured_percent": -5.7, "vCPU_hours": 0.047, "longest_run": "Our DFT code, r²SCAN+D3 relaxation (8 atoms, 4×4×4 k-mesh, 7 steps): 10 s on 4 vCPUs (AMD EPYC)"}, {"method": "r²SCAN+D4", "program": "our DFT code", "values": {"formation energy": -2.824}, "volume_above_measured_percent": -5.4, "vCPU_hours": 0.041, "longest_run": "Our DFT code, r²SCAN+D4 relaxation (8 atoms, 4×4×4 k-mesh, 7 steps): 10 s on 4 vCPUs (AMD EPYC)"}, {"method": "r²SCAN+rVV10", "program": "our DFT code", "values": {"formation energy": -2.832, "cohesive energy": 4.16}, "volume_above_measured_percent": -8.1, "vCPU_hours": 0.1, "longest_run": "Our DFT code, r²SCAN+rVV10 relaxation (8 atoms, 4×4×4 k-mesh, 6 steps): 24 s on 4 vCPUs (AMD EPYC)"}, {"method": "SCAN", "program": "VASP 6.6.1", "values": {"formation energy": -2.789}, "volume_above_measured_percent": -4.6}], "hybrid functionals": [{"method": "B3LYP", "program": "our DFT code", "values": {"formation energy": -2.727}, "volume_above_measured_percent": 11.4, "vCPU_hours": 0.34, "longest_run": "Our DFT code, B3LYP relaxation (8 atoms, 3×3×3 k-mesh, 7 steps): 34 s on 16 vCPUs (AMD EPYC)"}, {"method": "HSE06", "program": "our DFT code", "values": {"formation energy": -2.659}, "volume_above_measured_percent": 8.0, "vCPU_hours": 0.21, "longest_run": "Our DFT code, HSE06 relaxation (8 atoms, 3×3×3 k-mesh, 8 steps): 13 s on 16 vCPUs (AMD EPYC)"}, {"method": "HSE06", "program": "VASP 6.6.1", "values": {"formation energy": -2.664}, "volume_above_measured_percent": 8.0}, {"method": "HSE06+D3", "program": "our DFT code", "values": {"formation energy": -2.649}, "volume_above_measured_percent": -2.3, "vCPU_hours": 0.31, "longest_run": "Our DFT code, HSE06+D3 relaxation (8 atoms, 3×3×3 k-mesh, 6 steps): 34 s on 16 vCPUs (Intel Xeon)"}, {"method": "HSEsol", "program": "our DFT code", "values": {"formation energy": -2.666}, "volume_above_measured_percent": 3.4, "vCPU_hours": 0.46, "longest_run": "Our DFT code, HSEsol relaxation (8 atoms, 3×3×3 k-mesh, 6 steps): 63 s on 16 vCPUs (Intel Xeon)"}, {"method": "PBE0", "program": "our DFT code", "values": {"formation energy": -2.675}, "volume_above_measured_percent": 8.3, "vCPU_hours": 0.36, "longest_run": "Our DFT code, PBE0 relaxation (8 atoms, 3×3×3 k-mesh, 8 steps): 32 s on 16 vCPUs (AMD EPYC)"}, {"method": "r²SCAN0", "program": "our DFT code", "values": {"formation energy": -2.898}, "volume_above_measured_percent": 0.8, "vCPU_hours": 0.63, "longest_run": "Our DFT code, r²SCAN0 relaxation (8 atoms, 3×3×3 k-mesh, 7 steps): 1.9 min on 16 vCPUs (Intel Xeon)"}, {"method": "r²SCANh", "program": "our DFT code", "values": {"formation energy": -2.842}, "volume_above_measured_percent": -1.9, "vCPU_hours": 0.45, "longest_run": "Our DFT code, r²SCANh relaxation (8 atoms, 3×3×3 k-mesh, 6 steps): 56 s on 16 vCPUs (AMD EPYC)"}], "the RPA": [{"method": "RPA", "program": "VASP 6.6.1", "structure_from": "r²SCAN", "qualified_as": {"formation energy": "from fcc In"}, "uncertainty_of_the_calculation": {"formation energy": 0.03, "cohesive energy": 0.05}, "notes": ["The RPA's orbitals, r²SCAN's and not PBEsol's, were chosen here partly because they matched measured energies and volumes slightly better, in tests that may have included this crystal."], "values": {"formation energy": -2.69, "cohesive energy": 3.85}}], "quantum Monte Carlo and coupled clusters": [{"method": "AFQMC", "program": "Our DFT code; VASP 6.6.1", "structure_from": "r²SCAN", "uncertainty_of_the_calculation": {"cohesive energy": 0.11}, "notes": ["Our DFT code calculated the energy by auxiliary-field quantum Monte Carlo (AFQMC) for the structure that r²SCAN relaxed, in a supercell of 8 atoms at one k-point, with a basis made from PBEsol's orbitals. VASP carried it to the infinite crystal by the random-phase approximation (RPA) on Hartree–Fock orbitals."], "values": {"cohesive energy": 4.04}}, {"method": "diffusion Monte Carlo", "program": "QMCPACK 4.4.0; Quantum ESPRESSO 7.5", "structure_from": "r²SCAN", "uncertainty_of_the_calculation": {"cohesive energy": 0.08}, "notes": ["In our tests, compounds of Ga, Ge, In, Sn, Pb and Bi, whose pseudopotentials have the outer d shell in the core, were bound from 0.5 eV too strongly to 1.2 too weakly for each such atom, so the cohesive energy of InF₃ may be off by up to 0.30 eV per atom, beyond its error.", "Spin–orbit coupling, which is left out, lowers the free atoms by about 0.05 eV per atom, by measured or calculated levels, so the cohesive energy of InF₃ is too high by up to about that much, here and in a functional alike."], "values": {"cohesive energy": 4.11}}]}, "without_a_value": [{"methods": ["AM05 in VASP"], "why": "It ran, and gave no value of this that we count. Its report says: Elemental F couldn't be calculated in AM05, so there is no formation energy."}, {"methods": ["r²SCAN-L in VASP"], "why": "Our set-up doesn't run it."}, {"methods": ["OFR2 in VASP"], "why": "Our set-up doesn't run it."}]}